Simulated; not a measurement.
{"material": "amorphous SiO₂/largely crystalline HfO₂ with an oxide layer of 75% Ag and 25% Sr", "family": "dipole layers between amorphous silica and largely crystalline hafnia", "design": {"dopant": "Ag", "codopant": "Sr", "share": 25}, "added_cations_1e14_per_cm2": {"Ag": 5.44, "Sr": 1.81}, "method": "Learned potentials made this structure. NEP89 quenched the two films, and PET-MAD relaxed them, and then, with every mass set to 25 u, melted the middle of the stack at 5000 K, held it at 3200 K for 4.5 ps, cooled it to 1400 K in 9 ps and then to 100 K, and relaxed it. r²SCAN at 500 eV (PAW, Γ point, dipole correction) then relaxed it for up to 12 steps, towards 0.12 eV/Å. Atoms tagged 0 stayed where the potentials put them, and those tagged 2 moved as one body. The undoped stacks' and crystalline oxides' values were calculated beforehand in the DFT code, with the same PAW files. A threshold shift is the vacuum step of a blank, which is the same stack with a layer of HfO₂, less this stack's.", "check_against_measurements": "This method missed its check: for six elements, differences between mean shifts were 0.32 V off, where 0.25 was allowed and predicting no change gives 0.44. That supports a large change's direction, and not its size. The other quantities are unchecked. No measured shift was compared for Ag. Measured with Sr alone, in other stacks: the most negative of five caps of unknown dose (Kirsch et al., Applied Physics Letters, 2008), whose shifts were 0.25 to 0.6 V in size (Sivasubramani et al., VLSI Symposium 2007).", "limits": "There is no silicon channel, gate metal or fixed charge, and the layer was put at the interface by hand. The potentials have no explicit long-range electrostatics. PET-MAD's energies favour large dipoles more than r²SCAN's do, so it probably exaggerates differences between layers. The slab's free faces can set its gap. The melt's height is fixed by an assumed volume for each oxide, which the added thickness mostly repeats.", "note": "This is one small glass. Its step scatters from glass to glass by 0.6 to 1.2 V, depending on the layer, so only the mean of many is a prediction. A state's shares are as the DFT code divides it among the atoms, and another division would give other shares.", "zero_of_the_shifts": "The blank only adds HfO₂ to HfO₂, which should shift nothing, yet its vacuum step lies 0.26 ± 0.05 V from that of the stack with no layer, for an unknown cause. So the zero of these shifts is unsure by about that much, and those from the blank were mostly more negative than the measured ones.", "threshold_shift_of_all_cells_V": {"mean": -1.051, "standard_error": 0.075, "cells": 123, "mean_from_the_stack_with_no_layer": -0.787}, "r2SCAN": {"vacuum_step_hafnia_less_silica_eV": -1.34, "slab_gap_eV": 1.976, "highest_filled_state_shares": {"O": 0.43, "Si": 0.02, "Hf": 0.02, "Ag": 0.52, "Sr": 0.0}, "lowest_empty_state_shares": {"O": 0.38, "Si": 0.03, "Hf": 0.04, "Ag": 0.53, "Sr": 0.02}, "threshold_shift_V": -0.075, "largest_force_left_eV_per_angstrom": 0.111, "dopants": {"Ag": {"effective_coordination_number": 3.36, "oxygen_bond_angstrom": 2.313, "share_of_its_oxygens_on_Si": 0.62, "share_of_its_oxygens_on_Hf": 0.44}, "Sr": {"effective_coordination_number": 4.34, "oxygen_bond_angstrom": 2.47, "share_of_its_oxygens_on_Si": 0.6, "share_of_its_oxygens_on_Hf": 0.6}}, "Si_O_Si_bridges": 42, "oxygens_on_one_Si": 12, "O_O_bonds": 0}, "structure_from_the_learned_potentials": {"cell_angstrom": [10.5, 10.5, 29.0], "elements": "O O O O O Si Si O Si Si Si O Si Si O O O Si O Si Si O O Si Si Si O O O O O Si O O O O O O O O Si O O O Si O O O O O O O O Si O O O Si Si O Si Si Si O Si O Si O O O O O Hf O O O Hf O Hf O O O O O O O Hf O O O Hf Hf O O O O Hf O O O O O O Hf Hf O Hf O Hf O O Hf O O Hf Hf O O Hf O Hf O Hf O Hf O Hf O O Hf O Hf O O Hf O O O O O O O Hf Hf O Ag O Ag O Ag Ag Sr Sr Ag O Ag O", "tags": "1010110000001111001011010011000100110011101000010101110010110100101101102112222212121122122122212121111111122221112221122112111222121212212112111111111111111", "positions_angstrom": [[0.104, 6.8, 11.187], [6.463, 9.793, 5.431], [8.965, 5.747, 13.145], [7.145, 3.904, 5.812], [0.938, 2.71, 16.49], [9.377, 0.834, 9.208], [5.062, 9.721, 6.269], [4.737, 3.018, 6.355], [2.286, 0.317, 6.348], [1.471, 7.931, 7.617], [6.609, 5.971, 8.704], [3.157, 4.156, 8.085], [1.565, 6.114, 11.478], [9.776, 5.489, 11.817], [1.394, 8.298, 9.219], [1.739, 9.626, 11.561], [5.326, 6.929, 8.329], [5.747, 4.28, 6.546], [2.461, 6.991, 12.446], [3.699, 2.698, 7.544], [1.283, 9.717, 10.01], [3.797, 0.847, 11.402], [3.79, 0.089, 5.712], [2.904, 10.357, 12.45], [8.681, 3.822, 6.38], [6.807, 9.943, 8.698], [10.222, 10.189, 9.982], [4.751, 7.617, 11.294], [4.597, 8.189, 6.159], [6.177, 4.528, 8.097], [0.676, 4.201, 8.724], [3.366, 1.472, 9.938], [8.748, 3.639, 7.999], [8.982, 10.395, 5.492], [0.807, 4.77, 12.148], [6.797, 6.314, 10.274], [1.889, 9.407, 7.06], [8.011, 6.479, 7.983], [9.764, 2.234, 9.928], [7.745, 0.675, 9.245], [2.169, 4.206, 9.356], [4.516, 2.015, 8.763], [2.227, 0.722, 13.641], [9.978, 0.842, 7.708], [9.97, 1.032, 6.092], [5.452, 10.163, 7.808], [8.366, 7.775, 5.669], [2.505, 2.858, 10.252], [2.732, 6.909, 7.365], [3.785, 9.16, 13.141], [0.962, 0.732, 5.484], [4.674, 6.578, 13.748], [2.324, 0.334, 9.392], [3.978, 7.551, 12.721], [9.45, 2.54, 5.732], [2.49, 1.681, 7.222], [7.231, 8.034, 12.27], [7.912, 9.303, 6.01], [6.337, 7.75, 10.973], [6.49, 9.008, 9.95], [9.066, 6.73, 6.724], [1.942, 4.002, 16.191], [4.341, 6.862, 7.02], [4.889, 5.607, 6.115], [6.607, 0.748, 15.967], [9.337, 5.275, 6.042], [9.706, 3.73, 9.305], [6.964, 0.691, 17.639], [0.046, 7.358, 7.054], [2.427, 5.538, 10.228], [9.168, 4.657, 10.532], [7.828, 9.237, 7.644], [9.616, 9.403, 22.029], [1.657, 2.176, 19.404], [2.678, 3.861, 14.793], [0.229, 0.653, 21.75], [6.948, 7.652, 23.12], [5.796, 2.403, 23.559], [4.357, 2.401, 22.04], [2.988, 9.394, 23.502], [9.288, 7.572, 17.892], [0.544, 5.903, 23.565], [0.955, 5.297, 16.362], [5.797, 5.906, 23.559], [3.18, 4.003, 17.379], [9.343, 2.415, 19.959], [6.948, 4.153, 23.125], [2.987, 5.897, 23.513], [4.293, 0.649, 17.974], [0.23, 4.151, 21.753], [9.613, 2.403, 22.032], [2.884, 7.753, 19.451], [2.951, 0.651, 21.554], [5.476, 4.151, 21.744], [2.988, 2.393, 23.518], [6.737, 7.85, 17.752], [9.615, 5.903, 22.028], [4.172, 2.48, 19.796], [0.544, 2.4, 23.569], [5.796, 2.17, 16.01], [6.92, 2.306, 19.572], [9.405, 9.382, 19.816], [10.444, 8.937, 15.997], [5.513, 2.302, 18.15], [10.4, 5.861, 17.978], [9.079, 4.133, 17.91], [0.27, 9.217, 18.036], [5.478, 7.649, 21.734], [4.359, 5.899, 22.039], [2.954, 7.639, 21.554], [8.235, 2.406, 23.497], [8.007, 7.718, 19.44], [9.717, 0.731, 17.964], [3.798, 5.848, 19.726], [1.696, 7.648, 23.139], [1.695, 4.148, 23.145], [8.204, 4.153, 21.54], [0.966, 4.503, 19.02], [5.545, 6.192, 17.822], [8.204, 0.657, 21.54], [6.945, 0.653, 23.123], [7.898, 0.64, 15.008], [2.735, 0.495, 19.286], [8.235, 9.403, 23.49], [2.843, 4.021, 19.409], [1.789, 10.46, 17.463], [8.196, 0.632, 19.412], [2.952, 4.14, 21.561], [0.545, 9.4, 23.566], [4.361, 9.399, 22.031], [4.173, 7.79, 17.857], [1.697, 0.649, 23.141], [1.605, 9.384, 19.725], [0.232, 7.653, 21.745], [7.776, 4.253, 19.472], [5.796, 9.403, 23.553], [8.236, 5.907, 23.492], [4.166, 9.388, 19.857], [8.206, 7.651, 21.538], [6.86, 9.533, 19.6], [6.774, 6.07, 19.546], [5.474, 0.653, 21.738], [0.033, 2.621, 18.32], [5.463, 9.43, 18.095], [5.656, 9.912, 15.982], [1.804, 2.87, 12.93], [9.291, 5.912, 19.889], [9.943, 7.218, 14.541], [6.019, 4.207, 18.184], [3.348, 10.453, 15.638], [7.537, 9.662, 13.503], [4.946, 4.349, 14.688], [0.198, 0.66, 15.233], [6.954, 6.834, 14.205], [6.088, 5.876, 16.042], [8.128, 8.624, 16.023], [1.298, 7.321, 18.334]]}, "structure_after_r2SCAN": {"cell_angstrom": [10.5, 10.5, 29.0], "elements": "O O O O O Si Si O Si Si Si O Si Si O O O Si O Si Si O O Si Si Si O O O O O Si O O O O O O O O Si O O O Si O O O O O O O O Si O O O Si Si O Si Si Si O Si O Si O O O O O Hf O O O Hf O Hf O O O O O O O Hf O O O Hf Hf O O O O Hf O O O O O O Hf Hf O Hf O Hf O O Hf O O Hf Hf O O Hf O Hf O Hf O Hf O Hf O O Hf O Hf O O Hf O O O O O O O Hf Hf O Ag O Ag O Ag Ag Sr Sr Ag O Ag O", "tags": "1010110000001111001011010011000100110011101000010101110010110100101101102112222212121122122122212121111111122221112221122112111222121212212112111111111111111", "positions_angstrom": [[0.15, 6.782, 11.165], [6.463, 9.793, 5.431], [9.053, 5.686, 13.121], [7.145, 3.904, 5.812], [1.274, 2.688, 16.195], [9.378, 0.828, 9.207], [5.062, 9.721, 6.269], [4.737, 3.018, 6.355], [2.286, 0.317, 6.348], [1.471, 7.931, 7.617], [6.609, 5.971, 8.704], [3.157, 4.156, 8.085], [1.612, 6.097, 11.458], [9.832, 5.462, 11.776], [1.389, 8.29, 9.21], [1.776, 9.588, 11.521], [5.326, 6.929, 8.329], [5.747, 4.28, 6.546], [2.502, 6.965, 12.432], [3.699, 2.698, 7.544], [1.28, 9.709, 9.992], [3.866, 0.799, 11.32], [3.79, 0.089, 5.712], [2.957, 10.334, 12.37], [8.681, 3.822, 6.38], [6.807, 9.943, 8.698], [10.218, 10.179, 9.983], [4.776, 7.621, 11.25], [4.597, 8.189, 6.159], [6.177, 4.528, 8.097], [0.676, 4.201, 8.724], [3.364, 1.455, 9.905], [8.748, 3.639, 7.999], [8.982, 10.395, 5.492], [0.854, 4.733, 12.081], [6.788, 6.266, 10.273], [1.889, 9.407, 7.06], [8.011, 6.479, 7.983], [9.765, 2.227, 9.925], [7.744, 0.677, 9.246], [2.171, 4.198, 9.35], [4.516, 2.015, 8.763], [2.304, 0.744, 13.518], [9.978, 0.842, 7.708], [9.97, 1.032, 6.092], [5.452, 10.163, 7.808], [8.366, 7.775, 5.669], [2.508, 2.84, 10.23], [2.732, 6.909, 7.365], [3.826, 9.147, 13.083], [0.962, 0.732, 5.484], [4.768, 6.591, 13.696], [2.3, 0.336, 9.366], [4.025, 7.531, 12.69], [9.45, 2.54, 5.732], [2.49, 1.681, 7.222], [7.327, 7.992, 12.173], [7.912, 9.303, 6.01], [6.359, 7.724, 10.939], [6.505, 8.981, 9.918], [9.066, 6.73, 6.724], [2.278, 3.976, 15.877], [4.341, 6.862, 7.02], [4.889, 5.607, 6.115], [6.864, 0.721, 15.651], [9.337, 5.275, 6.042], [9.713, 3.718, 9.297], [7.255, 0.66, 17.301], [0.046, 7.358, 7.054], [2.469, 5.533, 10.202], [9.175, 4.657, 10.506], [7.828, 9.237, 7.644], [9.907, 9.336, 21.695], [1.951, 2.131, 19.107], [3.024, 3.842, 14.488], [0.52, 0.586, 21.415], [7.239, 7.586, 22.786], [6.087, 2.336, 23.225], [4.648, 2.334, 21.705], [3.279, 9.328, 23.168], [9.572, 7.507, 17.55], [0.835, 5.836, 23.231], [1.271, 5.262, 16.038], [6.088, 5.839, 23.225], [3.492, 3.991, 17.081], [9.634, 2.368, 19.627], [7.24, 4.087, 22.791], [3.278, 5.831, 23.179], [4.591, 0.576, 17.661], [0.521, 4.084, 21.418], [9.904, 2.336, 21.698], [3.177, 7.69, 19.119], [3.242, 0.584, 21.22], [5.768, 4.084, 21.409], [3.279, 2.327, 23.184], [7.003, 7.747, 17.442], [9.906, 5.836, 21.694], [4.452, 2.402, 19.475], [0.836, 2.334, 23.235], [6.024, 2.119, 15.701], [7.208, 2.218, 19.264], [9.708, 9.321, 19.484], [10.765, 8.927, 15.721], [5.796, 2.241, 17.839], [10.692, 5.802, 17.64], [9.384, 4.069, 17.577], [0.578, 9.164, 17.748], [5.769, 7.582, 21.4], [4.65, 5.832, 21.704], [3.245, 7.572, 21.219], [8.526, 2.34, 23.163], [8.296, 7.645, 19.102], [9.99, 0.698, 17.62], [4.109, 5.787, 19.408], [1.988, 7.582, 22.804], [1.986, 4.081, 22.811], [8.495, 4.086, 21.206], [1.266, 4.454, 18.688], [5.794, 6.092, 17.55], [8.495, 0.59, 21.206], [7.236, 0.587, 22.788], [8.152, 0.685, 14.681], [3.045, 0.449, 18.983], [8.526, 9.337, 23.156], [3.124, 3.958, 19.094], [2.056, 10.461, 17.205], [8.49, 0.578, 19.065], [3.243, 4.074, 21.227], [0.836, 9.334, 23.232], [4.652, 9.332, 21.697], [4.445, 7.73, 17.529], [1.988, 0.582, 22.806], [1.918, 9.327, 19.426], [0.523, 7.587, 21.41], [8.081, 4.169, 19.142], [6.088, 9.336, 23.218], [8.527, 5.84, 23.158], [4.473, 9.318, 19.529], [8.497, 7.584, 21.203], [7.171, 9.476, 19.242], [7.084, 5.995, 19.243], [5.766, 0.586, 21.403], [0.346, 2.57, 17.999], [5.758, 9.345, 17.756], [5.958, 9.853, 15.657], [1.849, 2.833, 12.807], [9.602, 5.852, 19.556], [10.229, 7.162, 14.38], [6.317, 4.127, 17.936], [3.549, 10.295, 15.419], [7.755, 9.661, 13.261], [5.293, 4.252, 14.282], [0.303, 0.68, 14.984], [7.116, 6.848, 14.103], [6.346, 5.689, 15.801], [8.414, 8.623, 15.735], [1.58, 7.265, 18.03]]}, "run_times": ["melt and quench of 2 cells with the learned potential PET-MAD, 64 runs (157 atoms): 2,708 to 5,599 s each on 4 vCPUs (AMD EPYC, Intel Xeon).", "r²SCAN relaxation, 125 runs (157 atoms): 108 to 845 s each on 16 vCPUs (AMD EPYC, Intel Xeon).", "HSE06 single point, 4 runs (157 atoms): 424 to 968 s each on 16 vCPUs (AMD EPYC, Intel Xeon)."]}